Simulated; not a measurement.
{"material": "amorphous Zr₄₁Hf₃₇La₂₂ oxide", "nominal_atomic_percent": {"Hf": 12.8, "La": 7.61, "O": 65.4, "Zr": 14.19}, "how_its_cells_were_made": "The learned potential PET-MAD-S 1.6 cooled 6 melts of about 101 atoms (starting temperature 4200 to 4500 K) at 93 to 300 K/ps, with its pressure corrected to DFT's, to 45% of their starting temperature, and then to 300 K in a few ps. VASP, in r²SCAN+rVV10 without spin, then relaxed each glass's atoms and volume at 0 K. Springs kept the hot anions from pairing. So fast a quench leaves more disorder than a real glass has, and the composition may really crystallise or unmix.", "cell": "Number 5 of 6. One cell's values scatter about the glass's.", "atoms_in_the_cell": {"Hf": 13, "La": 8, "O": 66, "Zr": 14}, "structure": {"method": "A learned potential's quench, last relaxed in r²SCAN+rVV10 by our DFT code.", "cubic_cell_side_angstrom": 11.194, "positions_angstrom": {"Hf": [[11.05, 0.4, 8.52], [7.35, 9.04, 2.61], [10.38, 2.58, 2.67], [3.63, 7.68, 8.91], [6.75, 3.38, 8.9], [6.32, 7.77, 11.14], [8.74, 2.06, 11.02], [9.67, 9.06, 7.03], [3.46, 7.74, 5.54], [4.0, 4.52, 3.72], [4.21, 10.61, 1.01], [2.87, 1.42, 3.8], [6.79, 9.74, 5.49]], "La": [[9.54, 6.52, 4.16], [3.71, 4.37, 11.08], [0.84, 3.33, 5.89], [7.34, 4.94, 1.66], [6.93, 10.67, 9.11], [8.63, 1.48, 6.38], [6.46, 1.75, 3.01], [11.0, 10.38, 4.22]], "O": [[7.97, 0.26, 0.1], [10.55, 2.0, 9.95], [10.09, 1.03, 1.17], [3.34, 2.93, 6.98], [4.22, 0.24, 7.81], [9.88, 6.06, 1.09], [4.99, 0.13, 10.48], [0.53, 4.5, 7.94], [8.48, 2.81, 1.87], [8.02, 6.27, 6.54], [9.28, 10.6, 8.44], [7.41, 7.25, 1.57], [3.05, 9.23, 1.89], [2.1, 2.51, 10.39], [1.44, 0.76, 5.15], [7.39, 6.51, 9.88], [5.19, 4.88, 5.37], [2.11, 9.14, 5.05], [0.12, 10.78, 10.48], [9.92, 5.08, 9.74], [0.41, 10.29, 1.78], [3.81, 0.2, 5.2], [10.71, 8.42, 11.03], [1.86, 0.44, 8.4], [5.22, 3.98, 2.22], [4.84, 6.5, 0.56], [1.23, 1.62, 2.42], [1.46, 5.21, 10.84], [10.31, 4.98, 5.74], [4.67, 2.44, 4.39], [9.76, 7.39, 8.38], [10.97, 4.45, 3.19], [4.77, 7.04, 7.18], [9.2, 9.57, 2.35], [1.29, 7.33, 1.63], [6.25, 2.82, 6.96], [2.73, 5.76, 5.98], [4.19, 0.89, 2.26], [2.41, 3.36, 4.09], [0.23, 10.18, 7.0], [6.05, 5.07, 7.96], [2.78, 8.7, 7.48], [3.48, 5.67, 9.04], [10.75, 1.87, 7.25], [7.57, 8.19, 4.31], [4.82, 2.83, 9.51], [10.41, 8.19, 5.4], [8.91, 10.39, 5.61], [5.02, 8.91, 5.42], [8.42, 3.91, 7.56], [7.53, 2.71, 4.74], [7.47, 8.85, 7.31], [2.73, 5.15, 2.02], [2.9, 8.27, 10.64], [0.01, 3.37, 0.79], [7.4, 3.63, 10.8], [3.93, 6.76, 3.7], [10.15, 1.57, 4.31], [7.81, 1.69, 9.09], [5.77, 9.3, 1.19], [8.15, 8.86, 10.76], [2.52, 11.16, 0.0], [6.53, 0.23, 6.59], [5.51, 8.38, 9.34], [6.7, 10.68, 3.62], [7.7, 5.2, 3.93]], "Zr": [[0.39, 3.87, 9.82], [9.79, 5.4, 7.6], [9.41, 7.0, 10.48], [3.5, 1.13, 9.47], [7.13, 4.46, 5.76], [4.85, 1.54, 6.36], [0.86, 1.23, 0.47], [6.69, 7.04, 7.91], [2.39, 10.57, 6.54], [1.32, 9.17, 0.45], [9.63, 10.19, 0.49], [0.57, 5.33, 1.51], [3.33, 7.21, 1.85], [4.02, 4.85, 7.19]]}}, "density": {"method": "The volume that VASP's r²SCAN+rVV10 gave after the learned potential's quench.", "known_error": "It was 4% from the measured density (root mean square) in 45 oxide glasses and dense films.", "g_per_cm3": 6.83}, "thermal_conductivity": {"method": "Calculated by the harmonic theory of Allen and Feldman, in r²SCAN+rVV10 without spin, by our plane-wave PAW DFT code. That relaxed the cell's atoms again at its volume, to 0.003 eV/Å, and found its force constants by perturbation theory, at 500 eV and Γ. They were interpolated to 4×4×4 wavevectors, with the long-ranged forces of the Born charges. A mode's diffusivity sums its couplings to the others by the heat flux, and we gave that sum's delta function a Gaussian's standard deviation of 1 meV, which is four spacings of the lower half of the modes. The modes have Bose–Einstein statistics, and the structure is frozen at every temperature. Anharmonicity, the long free paths of sound waves, any electrons' heat and a film's interfaces are left out.", "known_error": "It usually reads low, and it failed its check on films. For about 55 bulk oxide glasses at room temperature, it gave a median 0.8 of the measured value, and 0.65 to 1.1 for eight in ten. About a quarter of those were measured as diffusivities, which we multiplied by our own heat capacities. For 19 oxide and nitride films the median was 0.8 too, but that range was 0.5 to 1.6, and it predicted the changes between one laboratory's films no better than assuming none. In–Zn and In–Ga–Zn oxides read 0.45 to 0.75, and no oxide of Hf or Zr could be checked. Other temperatures are nearly unchecked, and the cold values can be much lower still, as Si₃N₄'s was at 100 K.", "at_300_k_w_per_m_k": 0.785, "along_x_y_and_z_at_300_k_w_per_m_k": [0.776, 0.817, 0.762], "by_temperature_w_per_m_k": {"100 K": 0.408, "150 K": 0.555, "200 K": 0.66, "250 K": 0.734, "300 K": 0.785, "400 K": 0.848, "500 K": 0.882, "600 K": 0.903}}, "dielectric_response": {"method": "Perturbation theory in r²SCAN+rVV10 by our DFT code, on a shifted 2×2×2 mesh, with the ions' part from the harmonic modes at Γ. One soft mode can dominate that part in a cell.", "known_error": "These weren't themselves checked against measurements. In 356 oxide cells both constants were a median 2% above those of a method in VASP, whose static constant erred by about 25% against measured oxides. That one was 1.6 to 1.8 times too high for five of nine films with much La or Zr, and only 0.4 to 0.6 of the four highest measured constants, those of Nb₂O₅, SrTa₂O₆, LaLuO₃ and a bismuth borate.", "electronic_dielectric_constant": 4.28, "static_dielectric_constant": 21.0, "mean_born_charges_e": {"Hf": 4.83, "La": 4.33, "O": -2.52, "Zr": 4.93}}, "notes_on_the_results": {"remarks": ["1 of the 6 melts showed Bragg peaks at first, and ended amorphous only when cooled again, faster."]}, "run_times": ["r²SCAN+rVV10 relaxation, perturbation theory with a field and Allen–Feldman sums in our DFT code (101 atoms): 793 s on 16 vCPUs (AMD EPYC)."]}